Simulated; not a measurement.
{"formula": "CaCu3Sn4O12", "space_group": "Im-3", "property": "refractive index and optical absorption", "method": {"name": "r²SCAN by independent particles, moved to HSE06's gap, without excitons, local fields, phonons or spin–orbit coupling", "program": "dft", "known_error": "We have no test on magnets, and in our tests on 54 other crystals with direct gaps over 1.2 eV, it missed the refractive index measured below the gap by 3% on average."}, "notes": ["In a magnet one shift for all transitions is crude, and those within an ion's own shell, which colour many such crystals, are missing.", "The onsets share the error of HSE06's gap. In our tests on nine magnetic oxides of copper, HSE06's gap was always wider than the measured one, by 1.4 eV on average.", "The remaining notes are on the crystal's structure and ground state.", "r²SCAN can choose the wrong magnetic order, or give one to a crystal that really has none."], "caution": "The crystal's structure or ground state is in some doubt; see the notes after the results.", "structure": {"cell": {"a": 7.664}, "sites": [["Ca", "2a", 0, 0, 0], ["Cu", "6b", 0, 0.5, 0.5], ["Sn", "8c", 0.25, 0.25, 0.25], ["O", "24g", 0, 0.1707, 0.3075]], "relaxed_in": "r²SCAN", "starting_structure": "a calculated one from the Materials Project"}, "values": {"refractive_index_at_long_wavelengths": 2.03, "electronic_permittivity": 4.14, "refractive_index_at_589_nm": 2.09, "abbe_number": 24, "onset_of_direct_absorption_at_1_per_μm_eV": 3.7, "onset_above_band_gap_eV": 0.54, "onset_of_direct_absorption_at_10_per_μm_eV": 4.27, "direct_absorption_at_589_nm_per_μm": 0, "efficiency_of_an_ideal_solar_cell_0.5_μm_thick_by_direct_absorption_percent": 0.7}, "ground_state": {"method": "r²SCAN", "program": "dft", "energy_above_hull_meV_per_atom": 34, "magnetic_order": "ferromagnetic"}, "notes_on_the_results": {"notes": ["Every transition is moved up by 1.41 eV, which makes the least direct gap 3.16 eV, as in HSE06. That is also its band gap.", "The transition across r²SCAN's least direct gap, at Γ, is forbidden or nearly so: its Kane energy 2|p|²/m is under 0.01 eV. The first transition at that point whose mean Kane energy is 1 eV or more lies 1.49 eV higher.", "Direct absorption that is under 1 per μm, but can still matter in a thick piece, begins at the least direct gap of 3.16 eV.", "Up to 10 eV, the mean ε₂, smoothed, has peaks of 0.64 at 3.9 eV, 3.1 at 5.0 eV, 3.6 at 5.9 eV and 4.8 at 9.3 eV.", "Sunlight (AM1.5G) offers 1.2 mA/cm² above the band gap of 3.16 eV, of which a film 500 nm thick on a mirror, with no reflection at its front, absorbs 0.3. With only the radiative loss of a perfect absorber with that gap, a film's efficiency would be 0.7%.", "The remaining notes are on the crystal's structure and ground state.", "Without a U, the gap in r²SCAN of a compound with moments on an open d shell can be several times too narrow."]}, "run_times": {"this_property": ["HSE06 single point (20 atoms, 32 k-points, spin-polarised): 65 s on 16 vCPUs (Intel Xeon).", "r²SCAN single point with independent-particle optics, 2 runs (20 atoms, 6×6×6 k-mesh, spin-polarised): 24 s (1 k-point for the optics, 33 empty bands) and 2.2 min (58 empty bands) on 16 vCPUs (AMD EPYC).", "Together these used 59 vCPU-minutes."]}}